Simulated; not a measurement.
{"formula": "Cu8Au4Ge", "space_group": "Pmm2", "property": "electric field gradients and quadrupole couplings", "method": {"name": "r²SCAN", "program": "dft", "known_error": "These runs use's own PAW data, which differ from the ground state's."}, "notes": ["The gradients are for atoms at rest. Vzz is the tensor's principal value of largest size. A coupling is the size of eQVzz/h, for the isotope's tabulated quadrupole moment Q (Stone, IAEA, INDC(NDS)-0833, 2021). A site's number counts its element's sites in the structure's order.", "Spin–orbit coupling is left out, which can move the gradients at and beside Au. In our tests it moved some heavy elements' by next to nothing, and Bi's in Bi₂Se₃ by over half."], "caution": "Some of these results are doubtful; see the notes after them.", "structure": {"cell": {"a": 3.72, "b": 3.698, "c": 13.594}, "sites": [["Cu", "1a", 0, 0, 0], ["Cu", "1a", 0, 0, 0.2757], ["Cu", "1b", 0, 0.5, 0.4137], ["Cu", "1b", 0, 0.5, 0.709], ["Cu", "1c", 0.5, 0, 0.1368], ["Cu", "1c", 0.5, 0, 0.7081], ["Cu", "1d", 0.5, 0.5, 0.2745], ["Cu", "1d", 0.5, 0.5, 0.5669], ["Au", "1a", 0, 0, 0.5685], ["Au", "1b", 0, 0.5, 0.1368], ["Au", "1c", 0.5, 0, 0.413], ["Au", "1d", 0.5, 0.5, 0.9686], ["Ge", "1a", 0, 0, 0.829]], "relaxed_in": "r²SCAN", "starting_structure": "a calculated one from the Alexandria database"}, "values": {"sites": {"Cu1": {"Vzz_1e21_V_per_m2": -0.83, "asymmetry": 0.27, "isotope": "63Cu", "quadrupole_coupling_size_MHz": 4.4, "highest_NQR_line_MHz": 2.23}, "Cu2": {"Vzz_1e21_V_per_m2": -0.68, "asymmetry": 0.7, "isotope": "63Cu", "quadrupole_coupling_size_MHz": 3.6, "highest_NQR_line_MHz": 1.94}, "Cu3": {"Vzz_1e21_V_per_m2": 1.23, "asymmetry": 0.36, "isotope": "63Cu", "quadrupole_coupling_size_MHz": 6.56, "highest_NQR_line_MHz": 3.35}, "Cu4": {"Vzz_1e21_V_per_m2": -0.77, "asymmetry": 0.03, "isotope": "63Cu", "quadrupole_coupling_size_MHz": 4.11, "highest_NQR_line_MHz": 2.06}, "Cu5": {"Vzz_1e21_V_per_m2": 1.54, "asymmetry": 0.59, "isotope": "63Cu", "quadrupole_coupling_size_MHz": 8.18, "highest_NQR_line_MHz": 4.32}, "Cu6": {"Vzz_1e21_V_per_m2": -0.72, "asymmetry": 0.07, "isotope": "63Cu", "quadrupole_coupling_size_MHz": 3.84, "highest_NQR_line_MHz": 1.92}, "Cu7": {"Vzz_1e21_V_per_m2": -0.82, "asymmetry": 0.32, "isotope": "63Cu", "quadrupole_coupling_size_MHz": 4.34, "highest_NQR_line_MHz": 2.21}, "Cu8": {"Vzz_1e21_V_per_m2": 1.73, "asymmetry": 0.34, "isotope": "63Cu", "quadrupole_coupling_size_MHz": 9.21, "highest_NQR_line_MHz": 4.69}, "Au1": {"Vzz_1e21_V_per_m2": -2.72, "asymmetry": 0.35, "Vzz_axis": "along a", "isotope": "197Au", "quadrupole_coupling_size_MHz": 36.0, "highest_NQR_line_MHz": 18.4}, "Au2": {"Vzz_1e21_V_per_m2": -5.55, "asymmetry": 0.88, "Vzz_axis": "along b", "isotope": "197Au", "quadrupole_coupling_size_MHz": 73.4, "highest_NQR_line_MHz": 41.2}, "Au3": {"Vzz_1e21_V_per_m2": 4.03, "asymmetry": 0.71, "Vzz_axis": "along b", "isotope": "197Au", "quadrupole_coupling_size_MHz": 53.3, "highest_NQR_line_MHz": 28.8}, "Au4": {"Vzz_1e21_V_per_m2": 6.4, "asymmetry": 0.35, "Vzz_axis": "along c", "isotope": "197Au", "quadrupole_coupling_size_MHz": 84.7, "highest_NQR_line_MHz": 43.2}, "Ge": {"Vzz_1e21_V_per_m2": -11.1, "asymmetry": 0.01, "isotope": "73Ge", "quadrupole_coupling_size_MHz": 52.5, "highest_NQR_line_MHz": 8.75}}}, "ground_state": {"method": "r²SCAN", "program": "dft", "energy_above_hull_meV_per_atom": 90, "magnetic_order": "none"}, "notes_on_the_results": {"notes": ["At Au1, a coarser mesh of k-points changes the gradient by 8%.", "At Au2, a coarser mesh of k-points changes the gradient by 11%.", "At Au3, a coarser mesh of k-points changes the gradient by 9%.", "By Löwdin's projections in the DFT code, Au2's d orbitals hold 9.75 electrons, and dxy + dx²−y² − (dxz + dyz)/2 − dz² is +0.01, with z along the axis of Vzz; Au3's d orbitals hold 9.75 electrons, and dxy + dx²−y² − (dxz + dyz)/2 − dz² is −0.01, with z along the axis of Vzz; Au4's d orbitals hold 9.77 electrons, and dxy + dx²−y² − (dxz + dyz)/2 − dz² is −0.02, with z along the axis of Vzz. These counts move charge from anions to cations, so they compare only between sites with like neighbours, and to about 0.03 electron. A positive imbalance makes Vzz more positive, but uneven p orbitals, which aren't counted, often outweigh it.", "The gradient at Au1, Au2, Au3 and Au4 is less sure than the known error says. Those of linear gold(I) were 11 to 38% too small, and those of square-planar gold(III) up to 1.9 mm/s off, most of all where the measured one is near zero.", "At Cu1, Cu2, Cu3, Cu4, Cu5, Cu6, Cu7, Cu8 and Ge, a coarser mesh of k-points may change the gradient by up to a quarter, or by 0.04 × 10²¹ V/m² where it is small.", "Where the asymmetry is near 1, Vzz's sign and axis say little."]}, "run_times": {"this_property": ["r²SCAN single point with electric field gradients (13 atoms, 1,014 k-points): 2.5 min on 4 vCPUs (Intel Xeon).", "r²SCAN single point with electric field gradients on a coarser k-mesh as a check (13 atoms, 462 k-points): 2.1 min on 4 vCPUs (Intel Xeon).", "r²SCAN single point (13 atoms, 462 k-points): 73 s on 16 vCPUs (Intel Xeon).", "Together these used 38 vCPU-minutes."]}}